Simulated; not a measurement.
{"what": "The passage of one Cd atom through monolayer 1H-WSe₂ with a vacancy of one W and all its six Se neighbours.", "series": ["Metals through monolayer 1H-WSe₂ with a vacancy of one W and all its six Se neighbours (the metal changes)", "Cd through openings in monolayer 1H-WSe₂ (the opening changes)"], "method": "Plane-wave PAW DFT in our DFT code, with a smooth cutoff about 450 eV, Gaussian smearing of 0.01 eV, a dipole correction and a search for lower electronic states at each minimum and top. Structures, and every value that names no other method, are from r²SCAN+rVV10 on Γ alone, at its own lattice constant. The values of HSE06+rVV10, rev-vdW-DF2, RPBE are single points at those structures, and not their own minima or saddles. HSE06's rVV10 has our DFT code's own fitted damping. RPBE has no dispersion. Each value under energies includes the change that r²SCAN+rVV10 gave on a Γ-centred 3×3 k-mesh. The periodic cell is neutral, with one guest, and the sheet free-standing, with no substrate, metal film or field. Energies are static, with no zero-point or thermal terms, and with collinear spin and no spin–orbit coupling.", "search": "The learned potential PET-MAD-S 1.6 proposed the structures: it dropped the atom on up to ten spots of each face (or of one, where they're alike) and put it at 16 random places in the sheet, all within 3.9 Å of the defect's middle. The minima and tops given here were then relaxed in r²SCAN+rVV10, with every atom free and the cell fixed, the tops by a climbing elastic band. The atom was also dropped into the widest channel in r²SCAN+rVV10 itself. The path is the lowest over all those hops, which may be joined through copies by symmetry. Hops that looked far lower than the highest weren't climbed. No path was tried on which the atom stays behind in place of one of the sheet's, so a lower route may exist.", "lab_check": "The barriers are unchecked, as we found no measured one for a metal's passage through a known opening. Against related measurements, mostly on supported sheets or bulk crystals, r²SCAN+rVV10 missed two of our marks. Taking a top under the free atom's energy plus 0.3 eV as passable, it gave 4 of 5 reported outcomes (3 of them inferred with DFT's help), but not the only one that was blocked, Au at bilayer silica. For K on graphene it gave a binding 46% (0.46 eV) stronger, and a height just over 7% lower, than those on graphite, against marks of 25% and 7%. It met our marks on 6 bond lengths in graphene's holes (1.2% off on average; 4 are EXAFS fits of N-doped carbon powders) and on adatoms' sites and magnetism (5 of 6 right, but not Co's site).", "known_errors": "The search can miss a lower path or minimum. A second one, with other random starts and twice the effort, moved 5 of 58 random cases' barriers by over 0.1 eV: one down by 0.4 eV (53%), and four up by 8 to 14%. Another learned potential led DFT to a barrier over 0.1 eV lower in 2 of 27 (by 4 to 5%), and to such a deeper minimum in 1 of 28 (by 7% of its binding). Cells about twice as large moved 10 barriers by 0.05 eV on average (1.5% of their mean, but 45% of the smallest), and their binding energies by up to 7%, though the cases that depend most on the k-mesh weren't among them. In 4 cases VASP, on the same structures, differed by up to 0.02 eV in the barrier (at most 8%) and up to 0.13 eV in the binding energy (29% of that one).", "definitions": "A minimum counts if the guest has pulled none of the sheet's atoms from its place and lies within 4.7 Å of the defect's axis, or else only where no other was found. A landing is the lowest such one that an atom dropped from that side relaxed into, which can lie within the sheet, or at which the proposed paths stopped at over 2.2 Å from the middle on that side, if the way from there has the same top. A barrier is the path's top over that landing, so it leaves out the energy to get away again afterwards. The binding energy is the free atom's and the empty sheet's, less that of the deepest minimum that counts, which needn't lie on the path. A height is over the sheet's middle plane, as that lies about the atom. The solid metal is hcp Cd.", "empty_sheet": {"cell": "W26Se48", "unstrained_lattice_constant_A": 3.299, "faces_are_alike": true, "widest_straight_channel_radius_to_the_nuclei_A": 3.27, "cell_moment_muB": {"r²SCAN+rVV10": 0.0, "HSE06+rVV10": 0.0, "rev-vdW-DF2": 0.0, "RPBE": 0.0}, "highest_filled_and_lowest_empty_level_from_the_upper_vacuum_eV": {"r²SCAN+rVV10": [-5.24, -4.92], "HSE06+rVV10": [-5.53, -4.79]}, "about": "This is the lowest form that was found from starts near the plain cut. One whose atoms have hopped to other sites could be lower.", "largest_move_as_the_opening_relaxed_A": 0.46}, "free_atom_moment_muB": {"r²SCAN+rVV10": 0.0, "HSE06+rVV10": 0.0, "rev-vdW-DF2": 0.0, "RPBE": 0.0}, "outcome": "From above the atom relaxes as far as it does from below, so no barrier was found on the way in. What holds it back is the depth of its minimum. In r²SCAN+rVV10 the opening holds the atom 3.5 eV more tightly than the perfect sheet does, so getting away costs more than passing.", "energies": {"barrier_from_above_eV": {"r²SCAN+rVV10": 0.0}, "binding_energy_eV": {"r²SCAN+rVV10": 3.72, "HSE06+rVV10": 3.82, "rev-vdW-DF2": 3.08, "RPBE": 2.57}, "deepest_minimum_over_the_solid_metal_eV": {"r²SCAN+rVV10": -2.39}, "deepest_minimum_over_an_adatom_on_the_perfect_sheet_eV": {"r²SCAN+rVV10": -3.49, "HSE06+rVV10": -3.58, "rev-vdW-DF2": -2.92, "RPBE": -2.72}}, "agreement": {"binding_energy": "The 4 functionals span 1.25 eV (34% of r²SCAN+rVV10's value), and agree on the sign."}, "landing_from_above": {"height_A": -0.0, "nearest_neighbours_A": {"W": [3.09, 3.1, 3.12, 3.13, 3.13, 3.13]}, "guest_hirshfeld_moment_muB": 0.04, "guest_bader_charge_e": 0.09, "largest_move_of_a_sheet_atom_A": 0.21, "cell_moment_muB": {"r²SCAN+rVV10": 2.0, "HSE06+rVV10": 2.0, "rev-vdW-DF2": 4.0, "RPBE": 2.0}, "highest_filled_and_lowest_empty_level_from_the_upper_vacuum_eV": {"r²SCAN+rVV10": [-5.26, -5.06], "HSE06+rVV10": [-5.5, -5.07]}}, "structures": {"about": "Cartesian positions in Å, from r²SCAN+rVV10, of the guest and of 24 of the sheet's atoms about its way.", "cell": [[14.846, 8.572, 0.0], [-14.846, 8.572, 0.0], [0.0, 0.0, 17.0]], "empty": ["W 3.24 -0.38 0.00", "Se 4.90 -1.01 1.70", "Se 4.90 -1.01 -1.70", "Se -2.94 1.70 1.58", "Se -2.94 1.70 -1.58", "W -1.34 2.98 0.00", "Se -1.60 4.74 1.70", "Se -1.60 4.74 -1.70", "W 1.35 2.98 0.00", "Se 2.91 1.67 1.58", "Se 2.91 1.67 -1.58", "Se 1.60 4.74 1.71", "Se 1.60 4.74 -1.71", "W -1.91 -2.66 0.00", "Se 0.01 -3.35 1.58", "Se 0.01 -3.35 -1.58", "W 1.95 -2.62 0.00", "Se 3.32 -3.74 1.70", "Se 3.32 -3.74 -1.70", "Se -3.31 -3.75 1.71", "Se -3.31 -3.75 -1.71", "Se -4.90 -0.99 1.70", "Se -4.90 -0.99 -1.70", "W -3.25 -0.33 0.00"], "landing_from_above": ["Cd 0.00 0.00 0.00", "W 3.12 -0.23 0.00", "Se 4.84 -0.94 1.67", "Se 4.84 -0.94 -1.67", "Se -3.02 1.74 1.64", "Se -3.02 1.74 -1.64", "W -1.38 2.77 0.00", "Se -1.61 4.65 1.66", "Se -1.61 4.65 -1.66", "W 1.38 2.80 0.00", "Se 3.03 1.74 1.63", "Se 3.03 1.74 -1.63", "Se 1.60 4.66 1.66", "Se 1.60 4.66 -1.66", "W -1.74 -2.60 0.00", "Se 0.01 -3.49 1.63", "Se 0.01 -3.49 -1.63", "W 1.76 -2.59 0.00", "Se 3.24 -3.72 1.67", "Se 3.24 -3.72 -1.67", "Se -3.24 -3.72 1.66", "Se -3.24 -3.72 -1.66", "Se -4.83 -0.93 1.66", "Se -4.83 -0.93 -1.66", "W -3.09 -0.19 0.00"]}, "run_times": ["relaxation with r²SCAN+rVV10 in our DFT code (3 atoms): 8 s on 8 vCPUs (AMD EPYC).", "starting structures, relaxed by the learned potential PET-MAD-S 1.6 (74 atoms): 56 s on 4 vCPUs (AMD EPYC).", "r²SCAN+rVV10 relaxations in our DFT code, with searches for lower electronic states, 22 runs (74 to 75 atoms): 590 to 2,933 s each on 16 vCPUs (AMD EPYC, AMD EPYC 9755, Intel Xeon).", "a search for resting places and paths, by the learned potential PET-MAD-S 1.6 (75 atoms): 137 s on 8 vCPUs (AMD EPYC).", "single points in our DFT code, with searches for lower electronic states, by r²SCAN+rVV10, rev-vdW-DF2, RPBE, 3 runs (1 to 75 atoms): 18 to 3,210 s each on 16 vCPUs (AMD EPYC, AMD EPYC 9755).", "HSE06+rVV10 single point in our DFT code, started from r²SCAN+rVV10's, with searches for lower electronic states (75 atoms): 115 s on one H100.", "HSE06+rVV10 single point in our DFT code, started from r²SCAN+rVV10's, with searches for lower electronic states, 2 runs (1 to 74 atoms): 13 to 120 s each on one H200.", "r²SCAN+rVV10 relaxation of the solid metal in our DFT code (2 atoms): 8 s on 8 vCPUs (AMD EPYC)."]}